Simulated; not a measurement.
{"formula": "La12MgGe5", "space_group": "Immm", "property": "relaxed structure and formation energy", "method": {"name": "r²SCAN", "program": "dft", "known_error": "On alloys and other crystals with few anions or none in our tests, it missed measured formation enthalpies by 0.05 eV per atom and volumes by 1.5% on average. Its competing phases and elements may have used any of our builds. Put on one zero, their energies agreed within 0.13 meV per atom in nine of ten, but about one magnetic run in fifty ended in another state."}, "notes": ["A learned potential took the relaxation's first steps, and DFT finished it. No distortion of lower symmetry was looked for, except any that an order of spins or orbitals brings, so the crystal may be unstable against one.", "The hull is built from a list of measured and predicted phases of these elements, in the same method. Most of those were relaxed by a learned potential and then loosely by DFT, which in a few left the potential's cell as it was.", "The states at the Fermi level are averaged over about 0.1 eV.", "A label such as La1 counts that element's sites, in the structure's order.", "The formation energy is relative to double hcp La, hcp Mg and diamond Ge.", "Our list of phases has no other structure of this formula, so none was compared."], "caution": "Some of these results are doubtful; see the notes after them.", "values": {"formation_energy_eV_per_atom": -0.558, "energy_above_hull_meV_per_atom": 98, "cohesive_energy_eV_per_atom": 4.35, "band_gap_eV": 0.0, "states_at_fermi_level_per_eV_per_atom": 0.86, "unenhanced_sommerfeld_coefficient_mJ_per_K2_per_mol_of_atoms": 2.04, "density_g_per_cm3": 5.95, "volume_Å3_per_atom": 31.84, "magnetic_order": "ferromagnetic", "kind_of_order_is_decided_in_this_method": false, "net_moment_μB_per_formula_unit": 1.54, "dimensions_of_bonding": 3, "is_polar": false, "nearest_neighbours_Å": {"Ge–Ge": 2.53, "La–Ge": 3.06, "La–Mg": 3.55}, "neighbours": {"La1": "3 Ge (1 at 3.13, 1 at 3.29 and 1 at 3.53 Å), 1 Mg at 3.55 Å and 8 La at 3.72 to 3.95 Å", "La2": "3 Ge (1 at 3.06 and 2 at 3.14 Å), 1 Mg at 3.55 Å and 9 La at 3.74 to 3.97 Å", "La3": "4 Ge (2 at 3.24, 1 at 3.26 and 1 at 3.38 Å), 9 La at 3.67 to 3.97 Å and 1 Mg at 4.11 Å", "Mg": "12 La (8 at 3.55 and 4 at 4.11 Å) [icosahedron]", "Ge1": "8 La (4 at 3.26 and 4 at 3.29 Å) [cube]", "Ge2 and Ge3": "1 Ge at 2.53 to 2.66 Å and 8 La at 3.06 to 3.53 Å"}, "lowest_mixture_of_other_formulas": [{"formula": "La7Ge3", "space_group": "P6_3mc", "share_of_atoms": 0.802, "formation_energy_eV_per_atom": -0.696, "structure_is_from": "Alexandria"}, {"formula": "LaMg", "space_group": "Pm-3m", "share_of_atoms": 0.111, "formation_energy_eV_per_atom": -0.125, "structure_is_from": "the Materials Project"}, {"formula": "La4Ge3", "space_group": "I-43d", "share_of_atoms": 0.086, "formation_energy_eV_per_atom": -0.974, "structure_is_by_analogy": true}], "energy_above_that_mixture_meV_per_atom": 98}, "structure": {"cell": {"a": 10.102, "b": 10.419, "c": 10.889}, "sites": [["La", "8l", 0, 0.1987, 0.2653], ["La", "8m", 0.2942, 0, 0.1781], ["La", "8n", 0.2332, 0.3237, 0], ["Mg", "2a", 0, 0, 0], ["Ge", "2c", 0.5, 0.5, 0], ["Ge", "4h", 0, 0.3723, 0.5], ["Ge", "4j", 0.5, 0, 0.3838]], "relaxed_in": "r²SCAN", "before_relaxation": {"source": "a calculated one from the Alexandria database", "space_group": "Immm", "cell": {"a": 10.169, "b": 10.372, "c": 10.778}, "sites": [["La", "8l", 0, 0.1996, 0.2624], ["La", "8m", 0.2939, 0, 0.1766], ["La", "8n", 0.2325, 0.325, 0], ["Mg", "2a", 0, 0, 0], ["Ge", "2c", 0.5, 0.5, 0], ["Ge", "4h", 0, 0.3694, 0.5], ["Ge", "4j", 0.5, 0, 0.3819]]}}, "notes_on_the_results": {"notes": ["The magnetic order is undecided, since the lowest states are too close to rank with confidence. DFT often gives a metal weak moments that the real one lacks, so this one's may not be real."]}, "run_times": {"relaxation_and_ground_state": ["The learned potential PET-MAD, first guess at the structure, which DFT may not use (18 atoms): 12 s on 4 vCPUs (AMD EPYC).", "r²SCAN single point, 2 runs (18 atoms): 27 s (72 k-points, light settings) and 53 s (16 k-points, spin-polarised) on 4 vCPUs.", "r²SCAN single point, 8 runs: from 20 s (18 atoms, 192 k-points) to 2.7 min (18 atoms, 192 k-points, spin-polarised) on 16 vCPUs, summing to 7.2 min.", "r²SCAN relaxation (18 atoms, 72 k-points, spin-polarised, 6 steps): 3.1 min on 16 vCPUs (Intel Xeon).", "r²SCAN single point with band energies (18 atoms, 192 k-points, bands at 90 k-points, spin-polarised): 3.5 min on 16 vCPUs (Intel Xeon).", "Together these used 3.8 vCPU-hours."]}}